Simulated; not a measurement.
{"formula": "NaLaFeWO6", "space_group": "P2_1", "property": "spontaneous polarisation and its reversal", "method": {"name": "r²SCAN+U (U = 2.5 eV on Fe and 3 eV on W), by the Berry phase along a path from a relaxed non-polar structure, at 0 K", "program": "The DFT code, with our own scripts for that structure, the path, the branch and the barrier", "known_error": "In our tests on 22 ferroelectric phases, the polarisation at 0 K was typically 28% from the one measured at finite temperature and usually too high, by half or more in all five with barriers under 5 meV per atom. At worst it was 6.6 times the measured one in SrBi₂Ta₂O₉ and 3.5 times in Sn₂P₂S₆, or 1.9 and 2.3 times other published values, which we took up only after seeing those misses. No measurement tests the barrier or the field."}, "notes": ["The polarisation is the change from the reference, a non-polar structure halfway to the reversed crystal, on the one branch that the Berry phase follows over 7 points of a path from there to the crystal, which are interpolated and not relaxed. It is the charge that this route carries, and one that moves other atoms, or turns whole molecules, can give another size or the opposite sign.", "The reference is the top of the path. Another route could be easier.", "References were sought only in the cell of the crystal's magnetic order. An antipolar order that needs a larger cell wasn't tried, and could lie far lower, even below the crystal.", "The values leave out spin–orbit coupling.", "The remaining notes are on the crystal's structure and ground state.", "In our tests on oxides, the gap in r²SCAN with a U missed measured ones by 0.5 eV on average, and was about as often too wide as too narrow.", "With spin–orbit coupling a gap in r²SCAN+U is usually too narrow, so it needn't be nearer the real one than the gap without.", "r²SCAN+U can choose the wrong magnetic order, or give one to a crystal that really has none."], "caution": "Some of these results are doubtful; see the notes after them.", "structure": {"cell": {"a": 5.594, "b": 5.629, "c": 7.818, "beta": 90.08}, "sites": [["Na", "2a", 0.2411, 0, 0.4997], ["La", "2a", 0.2555, 0.9378, -0.0006], ["Fe", "2a", 0.2506, 0.47, 0.2545], ["W", "2a", 0.2489, 0.4728, 0.7312], ["O", "2a", 0.0198, 0.777, 0.2804], ["O", "2a", 0.0629, 0.7508, 0.718], ["O", "2a", 0.1717, 0.4879, 0.9963], ["O", "2a", 0.3349, 0.4523, 0.507], ["O", "2a", 0.4556, 0.2117, 0.8018], ["O", "2a", 0.485, 0.1786, 0.1981]], "relaxed_in": "r²SCAN+U (U = 2.5 eV on Fe and 3 eV on W)", "starting_structure": "a calculated one from the Materials Project"}, "values": {"spontaneous_polarisation_μC_per_cm2": 10.3, "switching_barrier_upper_bound_meV_per_atom": 4.3, "polar_well_depth_upper_bound_meV_per_atom": null, "ideal_switching_field_upper_bound_MV_per_cm": null, "its_components_along_the_axes_μC_per_cm2": {"b": -10.2}, "quanta_between_branches_μC_per_cm2": {"b": 36.6}, "shifts_along_the_polarisation_Å": {"Na": -0.13, "La": 0.22, "Fe": 0.04, "W": 0.02, "O1": -0.24, "O2": -0.18, "O3": -0.06, "O4": 0.14, "O5": 0.17, "O6": 0.19}, "reference_band_gap_eV": 1.86, "reference_energy_above_the_crystal_meV_per_atom": null, "reference_structure": {"space_group": "P2_1/m", "cell": {"a": 5.632, "b": 5.597, "c": 7.794, "beta": 90.29}, "sites": [["Na", "2e", 0.2304, 0.25, 0.4994], ["La", "2e", 0.2525, 0.25, 0.9963], ["Fe", "2e", 0.7482, 0.25, 0.7455], ["W", "2e", 0.7479, 0.25, 0.2683], ["O", "2e", 0.6563, 0.25, 0.4923], ["O", "2e", 0.8306, 0.25, 0.0042], ["O", "4f", 0.0241, 0.5083, 0.7169], ["O", "4f", 0.488, 0.5149, 0.8064]]}}, "ground_state": {"method": "r²SCAN+U", "program": "dft", "energy_above_hull_meV_per_atom": 0, "magnetic_order": "antiferromagnetic"}, "notes_on_the_results": {"notes": ["Relaxed with its symmetry held, the reference came out 4.3 meV per atom above the crystal. It is given with its own axes, origin and order of sites.", "The shifts of the crystal's sites run from the reference to the crystal, and are measured from the mean of the O atoms. The largest shift in any direction is 0.34 Å, of O.", "The ideal field, which is too unsure to be given as a value, came out as 8.5 MV/cm, from the path's steepest slope of the energy against the polarisation, with the whole crystal turning over at once. Real crystals switch at far lower fields, by moving the walls between domains, if they don't break down first.", "The path has a gap at every point that was calculated.", "With a U this crystal's electrons have several states, which weren't searched again in the reference. That could therefore lie lower, so its energy, the well's depth and the field aren't given as values. Where a reference slides back into the crystal, it is relaxed again from a symmetric filling of the orbitals, which can leave it tens of meV per atom too high.", "The remaining notes are on the crystal's structure and ground state.", "The lowest calculated mixture of competing phases rests on the fitted energy of Fe, with which that metal's compounds are usually off by 0.1 eV for each of its atoms, and seldom by over 0.3. Alloys and other metal-rich compounds of Fe are left out in r²SCAN+U, and one of them might lower the mixture.", "The ground state's band edges weren't searched for again with spin–orbit coupling, so its gap with that may be too wide."]}, "run_times": {"this_property": ["r²SCAN+U relaxation (40 atoms, 16 k-points, spin-polarised, 7 steps): 43 s on 16 vCPUs (AMD EPYC).", "r²SCAN+U single point (40 atoms, 80 k-points, spin-polarised): 97 s on 16 vCPUs (AMD EPYC).", "r²SCAN+U single point with band energies, 3 runs (40 atoms, 80 k-points, spin-polarised): from 2.3 min (bands at 10 k-points) to 2.8 min (bands at 61 k-points) on 16 vCPUs (AMD EPYC), summing to 7.5 min.", "r²SCAN+U single point with Berry-phase polarisation, 7 runs (40 atoms, 45 k-points, spin-polarised): 26 to 65 s each on 16 vCPUs (AMD EPYC), summing to 4.8 min.", "Together these used 3.9 vCPU-hours."]}}